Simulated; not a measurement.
{"formula": "C8H14N2O5", "space_group": "Cc", "property": "band gap", "method": {"name": "HSE06, without phonons or spin–orbit coupling, but for the values that name the coupling", "program": "dft", "known_error": "In our tests on crystals of molecules or rare-gas atoms, HSE06's gap was 2 to 4.6 eV narrower than our G₀W₀'s and 3.8 narrower than one measured band gap, though 0.3 above one edge of absorption."}, "notes": ["HSE06's band edges were sought on its k-mesh, at points where the ground state's bands lie at or near their edges, and where its own levels pointed to a narrower gap. So a place that symmetry doesn't fix is usually taken from those bands, and is only rough.", "Coordinates of k are in the reciprocal axes of the conventional cell."], "structure": {"cell": {"a": 5.2, "b": 18.807, "c": 9.926, "beta": 95.4}, "sites": [["C", "4a", 0, 0.0523, 0], ["C", "4a", 0.0424, 0.253, 0.7193], ["C", "4a", 0.1949, 0.0887, 0.9215], ["C", "4a", 0.2131, 0.3296, 0.2068], ["C", "4a", 0.2469, 0.4094, 0.8455], ["C", "4a", 0.2575, 0.443, 0.7091], ["C", "4a", 0.4032, 0.2437, 0.3496], ["C", "4a", 0.4778, 0.4129, 0.6364], ["H", "4a", 0.0379, 0.2539, 0.9404], ["H", "4a", 0.0587, 0.305, 0.6731], ["H", "4a", 0.059, -0.0036, 0.0117], ["H", "4a", 0.0616, 0.4079, 1.0034], ["H", "4a", 0.0704, 0.4347, 0.6509], ["H", "4a", 0.158, 0.0808, 0.2011], ["H", "4a", 0.1022, 0.3203, 0.3978], ["H", "4a", 0.2349, 0.2293, 0.7381], ["H", "4a", 0.2765, 0.5005, 0.7231], ["H", "4a", 0.2834, 0.196, 0.3519], ["H", "4a", 0.3357, 0.091, 0.7495], ["H", "4a", 0.3147, 0.448, 0.438], ["H", "4a", 0.4143, 0.3139, 0.0433], ["H", "4a", 0.4516, 0.3555, 0.6221], ["O", "4a", 0.0596, 0.3778, 0.161], ["O", "4a", 0.0524, 0.4314, 0.9121], ["O", "4a", 0.1917, 0.0676, 0.7943], ["O", "4a", 0.345, 0.1337, 0.972], ["O", "4a", 0.4052, 0.3654, 0.8912], ["N", "4a", 0.2417, 0.3074, 0.3364], ["N", "4a", 0.3708, 0.2926, 0.1328]], "relaxed_in": "r²SCAN+rVV10", "starting_structure": "a measured one from the Crystallography Open Database"}, "values": {"band_gap_eV": 5.8, "gap_type": "indirect, but nearly direct", "valence_top_at": "Γ", "conduction_bottom_at": "near k = (0.25, 1, 0.19)", "least_direct_gap_eV": 5.81, "least_direct_gap_at": "zone-boundary point k = (0, 1, 0)", "band_gap_with_spin_orbit_eV": 5.8}, "ground_state": {"method": "r²SCAN+rVV10", "program": "dft", "energy_above_hull_meV_per_atom": 119, "band_gap_eV": 4.63, "magnetic_order": "none"}, "notes_on_the_results": {"notes": ["Spin–orbit coupling doesn't change the gap in r²SCAN on this structure, and so is taken not to change HSE06's.", "The remaining notes are on the crystal's structure and ground state.", "Its volume ends 6% smaller than in the measured structure from which it began. The calculation leaves out thermal and zero-point expansion."]}, "run_times": {"this_property": ["HSE06 single point with band energies (58 atoms, 10 k-points, bands at 5 k-points): 32 s on 16 vCPUs (AMD EPYC).", "r²SCAN single point, 2 runs (58 atoms): 10 s (20 k-points) and 16 s (80 k-points) on 16 vCPUs (AMD EPYC).", "r²SCAN single point with band energies, 2 runs (58 atoms, 20 k-points): 13 s (bands at 21 k-points) and 26 s (bands at 45 k-points) on 16 vCPUs (AMD EPYC).", "r²SCAN+SOC single point with band energies (58 atoms, 20 k-points, with a search for the band edges over many further k-points): 87 s on 16 vCPUs (AMD EPYC).", "Together these used 49 vCPU-minutes.", "Of these, the runs added for a study of the band edges with spin–orbit coupling (methods run: r²SCAN, r²SCAN+SOC) used 41 vCPU-minutes.", "A calculation may also rest on runs that weren't added for it."]}}